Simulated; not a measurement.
{"formula": "GaAl(PO4)2", "space_group": "C2", "property": "relaxed structure and formation energy", "method": {"name": "r²SCAN", "program": "dft", "known_error": "On oxides and halides in our tests, it missed measured formation enthalpies by 0.07 eV per atom and volumes by 1% on average. Its competing phases and elements may have used any of our builds. Put on one zero, their energies agreed within 0.13 meV per atom in nine of ten, but about one magnetic run in fifty ended in another state."}, "notes": ["A learned potential took the relaxation's first steps, and DFT finished it. No distortion of lower symmetry was looked for, except any that an order of spins or orbitals brings, so the crystal may be unstable against one.", "The hull is built from a list of measured and predicted phases of these elements, in the same method. Most of those were relaxed by a learned potential and then loosely by DFT, which in a few left the potential's cell as it was.", "A label such as O1 counts that element's sites, in the structure's order.", "Our list of phases has no other structure of this formula, so none was compared.", "The relaxed crystal is itself among the listed phases, one from the Materials Project.", "The gap in r²SCAN is typically 20 to 30% too narrow, by our tests."], "values": {"formation_energy_eV_per_atom": -2.578, "energy_above_hull_meV_per_atom": 8, "cohesive_energy_eV_per_atom": 5.57, "band_gap_eV": 5.75, "gap_is_direct": true, "least_direct_gap_eV": 5.75, "density_g_per_cm3": 2.78, "volume_Å3_per_atom": 14.25, "magnetic_order": "none", "dimensions_of_bonding": 3, "is_polar": true, "nearest_neighbours_Å": {"P–O": 1.53, "Al–O": 1.74, "Ga–O": 1.82}, "neighbours": {"Ga": "4 O (2 at 1.82 and 2 at 1.83 Å) [GaO₄ tetrahedron, angles 107 to 115°]", "Al": "4 O at 1.74 Å [AlO₄ tetrahedron, angles 106 to 113°]", "P": "4 O (3 at 1.53 and 1 at 1.54 Å)", "O1 and O4": "1 P at 1.53 to 1.54 Å and 1 Ga at 1.82 to 1.83 Å (P–O–Ga 133 to 134°)", "O2 and O3": "1 P at 1.53 Å and 1 Al at 1.74 Å (P–O–Al 141 to 144°)"}, "lowest_mixture_of_other_formulas": [{"formula": "AlPO4", "space_group": "P3_221", "share_of_atoms": 0.5, "formation_energy_eV_per_atom": -2.86, "structure_is_from": "the Materials Project"}, {"formula": "GaPO4", "space_group": "P3_121", "share_of_atoms": 0.5, "formation_energy_eV_per_atom": -2.312, "structure_is_from": "the Materials Project"}], "energy_above_that_mixture_meV_per_atom": 8}, "structure": {"cell": {"a": 7.044, "b": 7.028, "c": 6.911, "beta": 90.53}, "sites": [["Ga", "2a", 0, 0, 0], ["Al", "2b", 0, 0.6208, 0.5], ["P", "4c", 0.1871, 0.3086, 0.7498], ["O", "4c", 0.0551, 0.1387, 0.7855], ["O", "4c", 0.0682, 0.4833, 0.6981], ["O", "4c", 0.1836, 0.7655, 0.421], ["O", "4c", 0.1991, 0.8452, 0.0634]], "relaxed_in": "r²SCAN", "before_relaxation": {"source": "a calculated one from the Materials Project", "space_group": "C2", "cell": {"a": 7.177, "b": 7.108, "c": 7.076, "beta": 90.29}, "sites": [["Ga", "2a", 0, 0, 0], ["Al", "2b", 0, 0.6107, 0.5], ["P", "4c", 0.1933, 0.3028, 0.7458], ["O", "4c", 0.0652, 0.133, 0.7881], ["O", "4c", 0.0725, 0.4736, 0.6929], ["O", "4c", 0.1821, 0.7564, 0.4243], ["O", "4c", 0.1921, 0.8442, 0.0735]]}}, "notes_on_the_results": {"notes": ["Through its 4 O, Ga shares corners with 4 P. Through its 4 O, Al shares corners with 4 P. Through its 4 O, P shares corners with 2 Ga and 2 Al.", "The formation energy is relative to α-Ga, fcc Al, black P (measured enthalpies usually start from red P or else from white P, which lies higher) and O₂ molecules.", "No moments survive from a start with parallel spins.", "The band gap is direct, at Γ."]}, "run_times": {"relaxation_and_ground_state": ["r²SCAN single point, 2 runs (12 atoms): 16 s (64 k-points, spin-polarised) and 28 s (216 k-points) on 4 vCPUs (AMD EPYC).", "r²SCAN relaxation (12 atoms, 64 k-points, 6 steps): 27 s on 4 vCPUs (AMD EPYC).", "r²SCAN single point with band energies (12 atoms, 64 k-points, bands at 107 k-points): 13 s on 16 vCPUs (AMD EPYC).", "r²SCAN single point with band energies (12 atoms, 64 k-points, bands at 5 k-points): 11 s on 4 vCPUs (AMD EPYC).", "Together these used 8.9 vCPU-minutes."]}}